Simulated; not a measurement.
{"formula": "Sr3P3O10Cl", "space_group": "Pnma", "property": "refractive index and optical absorption", "method": {"name": "r²SCAN by independent particles, moved to HSE06's gap, without excitons, local fields, phonons or spin–orbit coupling", "program": "dft", "known_error": "In our tests on 54 crystals with direct gaps over 1.2 eV, it missed the refractive index measured below the gap by 3% on average, while Abbe numbers were about a quarter too high, and absorption near the edge was often only half the measured."}, "notes": ["The onsets share the error of HSE06's gap. In our tests on 19 crystals other than halides to which it gave over 6 eV, HSE06 missed the measured gap, mostly an edge of absorption, by 0.65 eV on average, and was usually too narrow.", "The remaining notes are on the crystal's structure and ground state.", "The gap in r²SCAN is typically 20 to 30% too narrow, by our tests."], "values": {"refractive_index_at_long_wavelengths": 1.64, "electronic_permittivity": 2.69, "refractive_index_at_589_nm": 1.65, "refractive_index_at_589_nm_by_polarisation": {"along a": 1.67, "along b": 1.65, "along c": 1.65}, "birefringence_at_long_wavelengths": 0.022, "birefringence_at_589_nm": 0.023, "abbe_number": 72, "onset_of_direct_absorption_at_1_per_μm_eV": 7.37, "onset_above_band_gap_eV": 0.33, "onset_of_direct_absorption_at_10_per_μm_eV": 8.7, "direct_absorption_at_589_nm_per_μm": 0, "efficiency_of_an_ideal_solar_cell_0.5_μm_thick_by_direct_absorption_percent": 0.0}, "structure": {"cell": {"a": 10.613, "b": 10.75, "c": 8.77}, "sites": [["Sr", "4c", 0.236, 0.25, 0.1175], ["Sr", "8d", 0.0031, 0.0331, 0.7652], ["P", "4c", 0.239, 0.25, 0.6884], ["P", "8d", 0.2257, 0.0261, 0.4719], ["O", "4c", 0.1605, 0.25, 0.8304], ["O", "4c", 0.3791, 0.25, 0.7006], ["O", "8d", 0.1276, 0.5719, 0.5112], ["O", "8d", 0.14, 0.0119, 0.007], ["O", "8d", 0.1863, 0.1357, 0.5928], ["O", "8d", 0.2076, 0.0751, 0.3124], ["Cl", "4c", 0.4666, 0.25, 0.3157]], "relaxed_in": "r²SCAN", "starting_structure": "a measured one from the Crystallography Open Database"}, "ground_state": {"method": "r²SCAN", "program": "dft", "energy_above_hull_meV_per_atom": 1, "magnetic_order": "none"}, "notes_on_the_results": {"notes": ["Every transition is moved up by 0.94 eV, which makes the least direct gap 7.04 eV, as in HSE06. That is also its band gap.", "The transition across r²SCAN's least direct gap, at Γ, is forbidden or nearly so: its Kane energy 2|p|²/m is under 0.01 eV. The first transition at that point whose mean Kane energy is 1 eV or more lies 1.30 eV higher.", "Direct absorption that is under 1 per μm, but can still matter in a thick piece, begins at the least direct gap of 7.04 eV.", "Some polarisation reaches 1 per μm at 7.22 eV, and at 7.45 eV all of them do, a spread of 0.23 eV. By axis, it is first reached at 7.34 eV along a, 7.45 eV along b and 7.22 eV along c.", "Up to 14 eV, the mean ε₂, smoothed by 0.1 eV, has a peak of 3.9 at 10.3 eV."]}, "run_times": {"this_property": ["HSE06 single point with band energies (68 atoms, 4 k-points, bands at 4 k-points): 39 s on 32 vCPUs (AMD EPYC).", "r²SCAN single point with independent-particle optics (68 atoms, 16 k-points, 508 bands, k·p interpolation between the k-points): 2.4 min on 16 vCPUs (AMD EPYC).", "r²SCAN single point with independent-particle optics (68 atoms, 16 k-points, 1 k-point for the optics, 202 empty bands): 31 s on 16 vCPUs (AMD EPYC).", "Together these used 68 vCPU-minutes."]}}